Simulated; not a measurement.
{"formula": "Ag2CdSiSe2S2", "space_group": "Fmm2", "property": "lattice thermal conductivity", "of": {"temperature_K": 600}, "method": {"name": "the phonons' Boltzmann equation with three-phonon, four-phonon and isotope scattering, and wave-like tunnelling between branches, on forces from r²SCAN", "program": "The DFT code, phono3py 4.13 and FourPhonon 1.3, with our own scripts for the force constants", "known_error": "In our tests near 300 K, some in PBEsol, crystals that were too anharmonic for this method or had imaginary modes came out at 0.3 to 4 times the measured value."}, "notes": ["Se and S are ordered here on sites with like surroundings, over which a real sample may mix them at random. The conductivity is the ordered model's. Scattering by disorder is left out, so the disordered alloy's may be several times lower, above all where it mixes unlike masses.", "Wavevectors q are in the reciprocal axes of the conventional cell.", "The remaining notes are on the crystal's structure and ground state.", "r²SCAN puts Cu's and Ag's filled d levels too high, so such a compound's gap is typically 0.6 to 1.1 eV too narrow, and can close."], "caution": "Some of these results are doubtful; see the notes after them.", "values": {"conductivity_W_per_m_K": null}, "structure": {"cell": {"a": 7.944, "b": 8.165, "c": 11.811}, "sites": [["Ag", "8b", 0.25, 0.25, 0], ["Cd", "4a", 0, 0, 0.2357], ["Si", "4a", 0, 0, 0.7329], ["Se", "8c", 0, 0.2212, 0.8516], ["S", "8d", 0.2168, 0, 0.6246]], "relaxed_in": "r²SCAN", "starting_structure": "a calculated one from the Open Quantum Materials Database"}, "ground_state": {"method": "r²SCAN", "program": "dft", "energy_above_hull_meV_per_atom": 38, "magnetic_order": "none"}, "notes_on_the_results": {"notes": ["The conductivity isn't settled, since in displacements as large as thermal motion's at 600 K the cubic forces are 30.5% of the harmonic ones, and we trust force constants of the lattice at rest only up to 30%. The fitted force constants give no imaginary phonon.", "Its phonons' widths are on average 16.2% of their frequencies, counting none as over 100%, where we trust this perturbation theory only up to 8%. Without four-phonon scattering, whose calculated rates are unsure once they are so high, the mean width would be 9.0%. The solution itself came to 0.36 W/(m K), as a mean over directions. That and the figures below may be far off, and count as no values. In our tests, crystals that were too anharmonic mostly came out at 0.4 to 0.9 times their measured conductivities, but CuI at 4 times. The force constants were fitted to the forces in 178 randomly displaced supercells, with Born charges found by perturbation theory with r²SCAN.", "By direction, the solution came to 0.38 W/(m K) along a, 0.40 along b and 0.30 along c.", "The heat capacity is 1.69 MJ/(m³ K). In displacements as large as classical thermal motion's, the cubic forces are 30% of the harmonic ones. The strongest bonds set that figure, which says little of a loosely held atom. Over all the modes, most of which carry little heat, the phonons' widths are on average 16.2% of their frequencies, and would be 9.0% without four-phonon scattering. Four-phonon collisions make 48% of the scattering of those that carry the heat.", "Half of the heat is carried by phonons below 28 cm⁻¹, and nine tenths below 169, in a spectrum that reaches 497 and whose widest gap runs from 312 to 385. Half is carried by free paths of over 1.7 nm, in modes that hold 1.0% of the heat capacity. Half is carried by phonons that are faster than 1.3 km/s, and half by those that live longer than 1.3 ps. These medians follow whichever modes still carry the heat, so more scattering can raise them.", "By frequency, in steps of 50 cm⁻¹ from zero, the shares of the heat are 69, 18, 2, 5, 2 and 1%, with 4% above 300. By branch, counted from the lowest at each wavevector, the first 6 carry 16, 32, 11, 2, 5 and 5%, and the other 18 together 28%.", "These are the 8 modes with the largest shares of the heat on this mesh of 1,260 wavevectors, each with its number of equivalent wavevectors, its frequency, speed and lifetime, and their joint share: branch 2 at q = (1/9, 0, 0), ×2, 11 cm⁻¹, 2.3 km/s, 21 ps, 3.6%; branch 3 at q = (0, 0, 1/5), ×2, 22 cm⁻¹, 3.7 km/s, 5.9 ps, 3.4%; branch 1 at q = (1/9, 0, 0), ×2, 6 cm⁻¹, 1.4 km/s, 58 ps, 3.4%; branch 2 at q = (1/9, 1/7, 0), ×4, 14 cm⁻¹, 1.9 km/s, 14 ps, 3.3%; branch 2 at q = (0, 1/7, 0), ×2, 13 cm⁻¹, 2.1 km/s, 15 ps, 3.0%; branch 1 at q = (0, 1/7, 0), ×2, 8 cm⁻¹, 1.3 km/s, 29 ps, 2.0%; branch 2 at q = (1/9, 0, 1/5), ×4, 11 cm⁻¹, 1.6 km/s, 12 ps, 2.0%; branch 2 at q = (0, 0, 1/5), ×2, 10 cm⁻¹, 1.7 km/s, 15 ps, 1.8%. The modes nearest Γ also stand for the longer waves that the mesh misses, so their shares, and those of the lowest frequencies, depend on the mesh. The four-phonon rates are sampled at random, so the lifetime and share of a mode that is scattered mostly that way can be far off.", "It would be 56% higher without four-phonon scattering, the same with one isotope of each element, and the same by relaxation times, which treat every collision as resisting the flow. Tunnelling between modes gives 55% of it, or 0.20 W/(m K), which is left out of the shares of the heat above. Our own correction for the longest sound waves, which phono3py's mesh samples poorly, gives 6% of the conductivity. In grains of 100 nm, whose walls scatter every phonon, it is 0.34 W/(m K), or 94% as much. Of the heat in those grains, tunnelling aside, half is carried below 32 cm⁻¹ and nine tenths below 187, and the lowest three branches carry 55%. With the bulk crystal's tunnelling, the conductivity within such a grain is 0.36 W/(m K) along a, 0.38 along b and 0.29 along c. Tunnelling isn't calculated again for the mean values without four-phonon scattering, with one isotope of each element and in grains, but is held at 0.20 W/(m K).", "By the fitted force constants, the lowest optical mode at Γ is 31 cm⁻¹, with 52% of its kinetic energy on Ag, 26% on Cd and 19% on Se; and the lowest mode of the waves that double the cell, at the zone-boundary point q = (0, 1, 0), is 17 cm⁻¹, with 76% of its kinetic energy on Ag and 20% on Se. Under 40 cm⁻¹ the fit can be off by tens of cm⁻¹, and can hide a weak instability.", "At 600 K its phonons are strongly damped. Heat then also shifts their frequencies, which is left out, and can change the value by a third or more.", "A separate calculation of its harmonic spectrum, by frozen waves, found no imaginary mode at its own wavevectors."]}, "run_times": {"this_property": ["Drawing of randomly displaced supercells: 2 s on 4 vCPUs (AMD EPYC).", "r²SCAN single point, 100 runs: from 10 s to 35 s (both of those: 40 atoms, 9 k-points) on 16 vCPUs, summing to 29 min.", "r²SCAN single point, 82 runs: from 18 s (24 atoms, 9 k-points) to 39 s (32 atoms, 9 k-points) on 4 vCPUs (AMD EPYC), summing to 39 min.", "r²SCAN DFPT permittivity and Born charges with their ground state (8 atoms, 128 k-points, 432-point k-mesh for the density and further k-points of its own for the field's response): 74 s on 16 vCPUs (AMD EPYC).", "phono3py and FourPhonon, phonon Boltzmann transport with three-phonon scattering and randomly sampled four-phonon processes, after a fit of force constants to given forces (8 atoms, 1,260 three-phonon q-points): 7.8 min on 16 vCPUs (AMD EPYC).", "Together these used 13 vCPU-hours."]}}